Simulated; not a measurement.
{"formula": "K2CdGeSe4", "space_group": "I-42m", "property": "spin–orbit splittings at the band edges", "method": {"name": "r²SCAN with spin–orbit coupling", "program": "dft", "known_error": "In our tests on 11 semiconductors with no atom heavier than tellurium, r²SCAN's split-off energies were typically 5% under the measured ones (in Carrier and Wei, arXiv:cond-mat/0403409), while its gaps are usually too narrow, and its spin splittings have had only one test against measurement (Sakano et al., arXiv:1205.3005)."}, "notes": ["The bands, and so the gap, were made self-consistent with spin–orbit coupling, with no atom moved.", "Coordinates of k are in the reciprocal axes of the conventional cell.", "The remaining notes are on the crystal's structure and ground state.", "The gap in r²SCAN+rVV10 is typically 20 to 30% too narrow, by our tests."], "structure": {"cell": {"a": 7.951, "c": 6.801}, "sites": [["K", "4c", 0, 0.5, 0], ["Cd", "2a", 0, 0, 0], ["Ge", "2b", 0, 0, 0.5], ["Se", "8i", 0.1665, 0.1665, 0.2829]], "relaxed_in": "r²SCAN+rVV10", "starting_structure": "a calculated one, made by putting other elements into a structure from the Materials Project or the Crystallography Open Database and relaxing it with the learned potential PET-OMat"}, "values": {"r²SCAN_gap_without_the_coupling_eV": 2.09, "r²SCAN_gap_with_the_coupling_eV": 1.98, "valence_top_at": "Γ", "conduction_bottom_at": "zone-boundary point k = (1, 0, 0)", "valence_spin_splitting_meV": 0, "valence_spin_splitting_coefficient_α_eV_Å": "under 0.05", "conduction_spin_splitting_meV": 0, "conduction_spin_splitting_coefficient_α_eV_Å": "under 0.05"}, "ground_state": {"method": "r²SCAN+rVV10", "program": "dft", "energy_above_hull_meV_per_atom": 0, "magnetic_order": "none"}, "notes_on_the_results": {"notes": ["Without the coupling, neither edge is a threefold level that lies clear of the other bands, so no split-off energy is given.", "Spins at the valence edge: the band's two branches lie within 1 meV of each other. Near Γ they have no splitting that is linear in k, or one with a coefficient under 0.05 eV Å.", "Spins at the conduction edge: the band's two branches lie within 1 meV of each other. Near the zone-boundary point k = (1, 0, 0) they have no splitting that is linear in k, or one with a coefficient under 0.05 eV Å."]}, "run_times": {"this_property": ["r²SCAN single point, 2 runs (8 atoms): 10 s (45 k-points) and 23 s (192 k-points) on 4 vCPUs (Intel Xeon).", "r²SCAN single point with band energies, 2 runs (8 atoms, 45 k-points): 14 s (bands at 18 k-points) and 16 s (bands at 36 k-points) on 4 vCPUs (Intel Xeon).", "r²SCAN+SOC single point with band energies (8 atoms, 45 k-points, with a search for the band edges over many further k-points): 24 s on 16 vCPUs (Intel Xeon).", "Together these used 11 vCPU-minutes."]}}